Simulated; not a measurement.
{"formula": "CeSc3(BO3)4", "space_group": "R32", "property": "refractive index and optical absorption", "method": {"name": "r²SCAN+U by independent particles, moved to HSE06's gap, without excitons, local fields, phonons or spin–orbit coupling", "program": "dft", "known_error": "We have no test on magnets, and in our tests on 54 other crystals with direct gaps over 1.2 eV, it missed the refractive index measured below the gap by 3% on average."}, "notes": ["Spin–orbit coupling, which is left out, splits a partly filled f shell, and may change the gap and this spectrum markedly.", "The onsets share the error of HSE06's gap. We have no test on such magnets, and in our tests on 44 magnetic insulators of 3d metals HSE06 missed the measured gap by 0.7 eV on average.", "The remaining notes are on the crystal's structure and ground state.", "In our tests on UO₂, CeO₂ and CeF₃, the gap in r²SCAN+U was about 1 to 3 eV too narrow (against the measured gaps in Chen and Kaltsoyannis, J. Phys. Chem. C 126, 11426, 2022; Lukens et al., Chemical Science, 2023; and Itoh et al., Journal of Luminescence, 2009).", "r²SCAN+U can choose the wrong magnetic order, or give one to a crystal that really has none."], "caution": "Some of these results are doubtful; see the notes after them.", "structure": {"cell": {"a": 9.818, "c": 7.959}, "sites": [["Ce", "3a", 0, 0, 0], ["Sc", "9d", 0.4515, 0, 0], ["B", "3b", 0, 0, 0.5], ["B", "9e", 0.5503, 0, 0.5], ["O", "9e", 0.1404, 0, 0.5], ["O", "9e", 0.4101, 0, 0.5], ["O", "18f", 0.0206, 0.8082, 0.1812]], "relaxed_in": "r²SCAN+U (U = 1 eV on Ce)", "starting_structure": "a measured one from the Crystallography Open Database"}, "values": {"refractive_index_at_long_wavelengths": 1.74, "electronic_permittivity": 3.04, "refractive_index_at_589_nm": 1.76, "refractive_index_at_589_nm_by_polarisation": {"across c": 1.78, "along c": 1.72}, "birefringence_at_long_wavelengths": 0.054, "birefringence_at_589_nm": 0.056, "abbe_number": 69, "onset_of_direct_absorption_at_1_per_μm_eV": 5.91, "onset_above_band_gap_eV": 1.13, "onset_of_direct_absorption_at_10_per_μm_eV": 8.04, "direct_absorption_at_589_nm_per_μm": 0, "efficiency_of_an_ideal_solar_cell_0.5_μm_thick_by_direct_absorption_percent": 0.0}, "ground_state": {"method": "r²SCAN+U", "program": "dft", "energy_above_hull_meV_per_atom": 0, "magnetic_order": "ferromagnetic", "kind_of_order_is_decided_in_this_method": false}, "notes_on_the_results": {"notes": ["Every transition is moved up by 2.73 eV, which makes the least direct gap 4.79 eV, as in HSE06. That is also its band gap.", "The transition across r²SCAN+U's least direct gap, at Γ, is forbidden or nearly so: its Kane energy 2|p|²/m is under 0.01 eV. No transition at that point up to 3.0 eV higher has a mean Kane energy of 1 eV.", "Direct absorption that is under 1 per μm, but can still matter in a thick piece, begins at the least direct gap of 4.79 eV.", "Some polarisation reaches 1 per μm at 5.89 eV, but from 6.51 to 6.84 eV none does, and only at 6.90 eV do they all. By axis, it is first reached at 6.90 eV across c and 5.89 eV along c. In between, the strongest absorption falls back to 0.17 per μm, at 6.60 eV.", "Up to 12 eV, the mean ε₂, smoothed, has a peak of 3.8 at 9.5 eV.", "The shift exceeds the gap that it corrects, so the strength of the absorption near the edge is uncertain. Where that absorption is strong, the index is uncertain too, even at long wavelengths. In a magnet one shift for all transitions is crude, and those within an ion's own shell, which colour many such crystals, are missing. r²SCAN+U misplaces the f levels of Ce, so the transitions from or to them are unreliable.", "A weaker band lies below the main absorption, and the onset at 1 per μm may be either's.", "The remaining notes are on the crystal's structure and ground state.", "Learned potentials relaxed some other structures of this formula and put them higher, and DFT didn't calculate them, so one may still be lower.", "The magnetic order is undecided, since the lowest states are too close to rank with confidence."]}, "run_times": {"this_property": ["HSE06 single point with band energies (20 atoms, 54 k-points, bands at 2 k-points, spin-polarised): 2.4 min on 16 vCPUs (AMD EPYC).", "r²SCAN+U single point with independent-particle optics, 2 runs (20 atoms, 6×6×6 k-mesh, spin-polarised): 41 s (1 k-point for the optics, 55 empty bands) and 4.6 min (79 empty bands) on 16 vCPUs (AMD EPYC).", "Together these used 2.1 vCPU-hours."]}}